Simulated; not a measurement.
{"title": "A matched pair for the selective deposition of Mo: MoOCl₄, with no inhibitor, on Mo(110) and on hydroxylated cristobalite", "precursor": "MoOCl₄ [tetrachlorooxomolybdenum]", "co-reactant": "H₂ [hydrogen]", "series": ["Selective deposition: each precursor, with no inhibitor, on two surfaces. The first is bare Mo(110), and the second is α-cristobalite SiO₂(101) with 4.9 single silanols per nm²", "Selective deposition: MoOCl₄ [tetrachlorooxomolybdenum], with no inhibitor, on two surfaces. The first is bare Mo(110), and the second is each member in turn"], "method": "Plane-wave PAW DFT, on periodic slabs. Learned potentials quenched any glass and proposed the poses and paths, and r²SCAN+rVV10 refined the lowest, so it gives the structures, bond lengths and charges. The other functionals' energies are single points on those structures, with hybrids only where the slab has a gap. A lower pose or path may exist, and only a few sorts of first reaction were searched.", "known_errors": "Such calculations failed our test of whether they predict a measured selectivity. A kinetic rule, which we fixed beforehand, turned their energies into a call of growth on one surface, on the other, or with no selectivity. It was right for 22 of 50 published cases (44%), where always saying “no selectivity” is right for 25. Of the 25 selective cases it got 6 and had 3 backwards, and it called 9 of the other 25 selective. Where all the functionals agreed it was right for 19 of 38. On 24 further cases it got 11, as does that same guess. This tests the slabs, the energies and that rule together, and says nothing of any one energy's accuracy. The simpler comparisons of rates that are given here weren't tested themselves, and neither they nor the methods' agreement should be read as a forecast of whether or where a film grows. Each surface is one small, ideal patch, which is taken to stay as it is. A rate is that of the most reactive site that was found, however scarce, so a face with few such sites can seem as reactive as one with many. Steps, grain boundaries, dirt, later reactions, the precursor's decomposition in the gas and the growth of nuclei are left out, so a ratio of first steps' rates isn't a film's selectivity. This method's transition states missed our check against measurements: r²SCAN+rVV10 put 18 of 19, mostly of small molecules on silicon and metals, lower against the gas than experiments do, and was off by 0.38 eV on average (76% of their mean size, or 3.7 decades in a rate at 250 °C), and rev-vdW-DF2 by 0.30 eV (59%). A second check judged r²SCAN+rVV10's mean errors by pass marks that we fixed beforehand. Its measurements are mostly of small molecules, and its desorptions mostly of weakly bound ones, near 200 K. The 55 free-energy barriers to desorption from metals were 22% off, mostly too high, which passes, but is no better than guessing one value for all (rev-vdW-DF2 was 30% off, mostly too low, and misses). Without Au and Ag r²SCAN+rVV10's error is 32%, which would miss. The 31 on bare oxides and graphite were 18% off, which passes (rev-vdW-DF2 was 29% off, and misses). The 20 prefactors of desorption were 1.5 decades off, mostly too high, which only just passes, but is no better than guessing one value for all. The 16 free-energy barriers to a first reaction on metals were 26% off, mostly too low, which misses (rev-vdW-DF2 was 26% off, mostly too low, and misses). The 14 free-energy barriers to a layer's decomposition on metals were 51% off, mostly too high, which misses, and is no better than guessing one value for all (rev-vdW-DF2 was 50% off, and misses). The worst was four times too high, in a perfect layer that left its fragments no free site, and 3 more layers gave no value. The 10 chances that a precursor reacts at a collision were 4.2 decades off, too high in 8, which misses, and is no better than guessing one value for all (rev-vdW-DF2 was 4.0 decades off, too high in 8, and misses). About half of those references are our estimates from the dose that saturates a face, whereas the calculation is for its best site. The 12 chances that H₂ or CH₄ reacts at a collision with a metal were 1.6 decades off, too high in 12, which passes (rev-vdW-DF2 was 1.0 decades off, too high in 10, and passes). The 43 full layers' densities were 27% off, which misses. On metals the outcome was right for 42 of 43 molecules that react on heating, and 18 of 27 that leave whole, which misses. Another 5 of its slowest cases hadn't ended. No rate was checked for a precursor of Mo, Ru or Hf, on a native oxide, or for any precursor on a layer.", "definitions": "Energies are electronic ones, in eV, with no zero-point term. A binding energy, a top and a reaction energy count from the surface and the molecule apart, and are negative where they lie lower. A reaction's top is its highest saddle, or what stands in for one, and its products may lie higher still. Its barrier is that top above the whole molecule's bound state, as it's given. No barrier was searched between that state and the gas or a path's start, so the desorption barrier is taken as the binding's size. A reaction's values are those of the site where its path was followed, and its product may lie lower at another. A table of the fastest reaction's rates takes each method's own fastest at each temperature. A star marks what is bound to the surface, and ·H a molecule or ligand that has taken up a hydrogen.", "rates": {"about": "Rates are by transition-state theory, from each named method's energies on r²SCAN+rVV10's structures, with a value for each temperature. The spread is the range of the methods' logarithms. rev-vdW-DF2 and optB88-vdW are close kin, so their agreement shows little. Gases are ideal, with their translation, rigid rotation, symmetry number and spin. Calculated vibrations are r²SCAN+rVV10's harmonic ones, of the whole molecule and of the surface's light atoms that it engages. A small imaginary one counts as real, and any under 50 cm⁻¹ is raised to that. Estimated vibrations come from a rule of ours, which turns a gas's rigid motions into soft vibrations and is fitted to calculated ones, so their prefactors are only typical ones. On 919 calculated states, most of them outside that fit, it misses the free energy's thermal part by 12% on average (about 13-fold in a rate at 280 °C), and by far more with bulky ligands, so it's shifted to match a like calculated state where there is one. Every site is taken to cover 0.2 nm², to match the calculated one, to ignore its neighbours and to trap each molecule that strikes it while it's empty. Desorption follows from that by detailed balance. “At once” marks a constant over kT/h, about 10¹³ s⁻¹, where this theory fails and no spread is given. A reaction's rate is how fast an unreacted site is converted for good, if that were its only reaction. A product can fall back until its by-product leaves, or until a further step uses it up, which is assumed to take a second. Only the time that a site spends unreacted is counted, so a rate can exceed that step's. An H atom that splits off an arriving molecule on a metal is assumed not to return. The rate includes the wait for a molecule, so it can't exceed the collisions, and methods that all reach that limit may still differ on the barrier. Tunnelling, other conformers and a weakly bound molecule's free gliding are left out, so the spread isn't the whole error. These are single steps on an ideal face, and not rates of growth.", "celsius": [250, 400, 550], "pressures_Pa": {"precursor": 10, "co-reactant": 100}}, "surfaces": {"Mo(110)": {"is": "bare Mo(110)", "work_function_eV": {"r²SCAN+rVV10": 4.74}}, "hydroxylated cristobalite": {"is": "α-cristobalite SiO₂(101) with 4.9 single silanols per nm²", "slab's_band_edges_from_the_vacuum_eV": {"r²SCAN+rVV10": {"highest_filled": -8.31, "lowest_empty": -1.59}, "HSE06-D3(BJ)": {"highest_filled": -9.17, "lowest_empty": -1.4}}}}, "precursor_on_the_clean_surfaces": {"Mo(110)": {"cell": "1.12 nm², 64 atoms before the gas, 3×3 k-points and 540 eV", "doubts": ["Some of these results are doubtful; see the notes after them."], "whole_molecule": "No adsorbed state in which it stays whole is given.", "fastest_reaction_by_r²SCAN+rVV10_at_400_C": {"equation": "MoOCl₄ → MoOCl₃* + Cl*", "doubts": ["Some of these results are doubtful; see the notes after them."], "sort": "scission of its Mo–Cl bond", "bader_charge_of_the_gas's_atoms_at_its_end_e": -2.13, "reaction_energy_eV": {"r²SCAN+rVV10": -7.1, "rev-vdW-DF2": -6.48, "optB88-vdW": -6.42, "spread": "0.68 eV (10%)"}, "vibrations": "calculated", "notes_on_the_results": {"doubts": ["No barrier was found on the path to its product, so its rate is an upper limit."]}}, "log10_rate_of_the_fastest_reaction_per_site_per_second": {"r²SCAN+rVV10": [4.2, 4.1, 4.1], "rev-vdW-DF2": [4.2, 4.1, 4.1], "optB88-vdW": [4.2, 4.1, 4.1], "spread": [0.0, 0.0, 0.0]}, "other_reactions": [{"equation": "MoOCl₄ → MoCl₄* + O*", "doubts": ["Some of these results are doubtful; see the notes after them."], "r²SCAN+rVV10": {"reaction_energy_eV": -8.04}, "notes_on_the_results": {"doubts": ["Its saddle is DFT's version of a proposed path's top, and wasn't joined to the reactants and the product, so a higher one may lie on the way.", "Its reaction energy is that of a lower form of the product, to which no way was calculated."]}}], "notes_on_the_results": {"doubts": ["No bound state of the whole molecule was found.", "The search for poses also met a reacted state (MoOCl₄ → MoOCl* + Cl* + Cl* + Cl*) at about -8.4 eV in r²SCAN+rVV10, below the bound molecule and every product on the surface that is given. No path to it is given, so the molecule may be held more firmly than these values and rates suggest."]}}, "hydroxylated cristobalite": {"cell": "1.63 nm², 112 atoms before the gas, 1×1 k-points and 540 eV", "whole_molecule": {"held_by": "1 bond between its Mo and the face's O and 1 hydrogen bond between its Cl and the face's H", "shortest_distances_Å": {"its Mo to the face's O": 2.46, "its Cl to the face's H": 2.45}, "bader_charge_of_the_bound_molecule_e": -0.01, "binding_energy_eV": {"r²SCAN+rVV10": -0.94, "rev-vdW-DF2": -0.76, "optB88-vdW": -0.99, "HSE06-D3(BJ)": -1.0, "ωB97M-V": -0.97, "spread": "0.24 eV (26%)"}, "vibrations": "calculated", "desorption": {"log10_prefactor_per_second_at_400_C": 17.1, "log10_rate_constant_per_second": {"r²SCAN+rVV10": [9.4, 11.2, 12.2], "rev-vdW-DF2": [11.1, 12.5, "at once"], "optB88-vdW": [8.9, 10.8, 11.9], "HSE06-D3(BJ)": [8.8, 10.7, 11.8], "ωB97M-V": [9.1, 10.9, 12.0], "spread": [2.3, 1.8, null]}}}, "fastest_reaction_by_r²SCAN+rVV10_at_400_C": {"equation": "O–H* + MoOCl₄ → O–MoOCl₃* + HCl", "doubts": ["Some of these results are doubtful; see the notes after them."], "sort": "exchange of its Cl with the face's O–H", "lengths_at_its_top_Å": {"O–H, parting": 1.24, "H–Cl, forming": 1.54, "Mo–O, forming": 2.05}, "barrier_eV": {"r²SCAN+rVV10": 0.78, "rev-vdW-DF2": 0.74, "optB88-vdW": 0.77, "HSE06-D3(BJ)": 0.81, "ωB97M-V": 0.92, "spread": "0.18 eV (23%)"}, "reaction_energy_with_the_by_product_in_the_gas_eV": {"r²SCAN+rVV10": -0.21, "rev-vdW-DF2": -0.14, "optB88-vdW": -0.3, "HSE06-D3(BJ)": -0.36, "ωB97M-V": -0.29, "spread": "0.22 eV (105%)"}, "desorption_barrier_of_the_by_product_eV": {"r²SCAN+rVV10": 0.62, "rev-vdW-DF2": 0.54, "optB88-vdW": 0.61, "HSE06-D3(BJ)": 0.59, "ωB97M-V": 0.56, "spread": "0.08 eV (13%)"}, "vibrations": "calculated", "log10_prefactor_per_second_at_400_C": 13.0, "notes_on_the_results": {"doubts": ["Another proposed path, which might be lower, came to nothing in DFT."]}}, "log10_rate_of_the_fastest_reaction_per_site_per_second": {"r²SCAN+rVV10": [1.4, 1.0, 0.8], "rev-vdW-DF2": [0.1, 0.0, 0.0], "optB88-vdW": [2.0, 1.5, 1.2], "HSE06-D3(BJ)": [1.8, 1.3, 1.0], "ωB97M-V": [0.5, 0.3, 0.2], "spread": [1.9, 1.5, 1.2]}, "other_reactions": [{"equation": "O–H* + MoOCl₄ → O–MoCl₄(OH)*", "r²SCAN+rVV10": {"reaction_energy_eV": -0.4}, "notes_on_the_results": {"doubts": ["At 400 °C its product mostly falls back."]}}]}}, "co_reactant_on_the_clean_surface": {"Mo(110)": {"cell": "1.12 nm², 64 atoms before the gas, 3×3 k-points and 510 eV", "whole_molecule": {"held_by": "2 bonds between its H and the face's Mo", "shortest_distances_Å": {"its H to the face's Mo": 1.88}, "its_most_stretched_bond": "H–H, by 17%", "bader_charge_of_the_bound_molecule_e": -0.17, "binding_energy_eV": {"r²SCAN+rVV10": -0.5, "rev-vdW-DF2": -0.4, "optB88-vdW": -0.35, "spread": "0.15 eV (30%)"}, "vibrations": "calculated", "desorption": {"log10_prefactor_per_second_at_400_C": 14.4, "log10_rate_constant_per_second": {"r²SCAN+rVV10": [10.2, 11.2, 11.7], "rev-vdW-DF2": [11.1, 11.9, 12.3], "optB88-vdW": [11.6, 12.3, 12.6], "spread": [1.4, 1.1, 0.9]}}}, "fastest_reaction_by_r²SCAN+rVV10_at_400_C": {"equation": "H₂ → H* + H*", "doubts": ["Some of these results are doubtful; see the notes after them."], "sort": "scission of its H–H bond", "lengths_at_its_top_Å": {"H–H, parting": 1.06}, "bader_charge_of_the_gas's_atoms_at_its_end_e": -0.98, "barrier_eV": {"r²SCAN+rVV10": 0.05, "rev-vdW-DF2": 0.07, "optB88-vdW": 0.08, "spread": "0.03 eV"}, "top_eV": {"r²SCAN+rVV10": -0.45, "rev-vdW-DF2": -0.34, "optB88-vdW": -0.27, "spread": "0.18 eV (40%)"}, "reaction_energy_eV": {"r²SCAN+rVV10": -1.62, "rev-vdW-DF2": -1.41, "optB88-vdW": -1.33, "spread": "0.29 eV (18%)"}, "vibrations": "calculated", "log10_prefactor_per_second_at_400_C": 13.0, "notes_on_the_results": {"doubts": ["By r²SCAN+rVV10 at 400 °C its H could return within a second, so its rate holds only if that H is carried off."]}}, "log10_rate_of_the_fastest_reaction_per_site_per_second": {"r²SCAN+rVV10": [6.2, 6.2, 6.1], "rev-vdW-DF2": [6.2, 6.1, 6.0], "optB88-vdW": [6.2, 6.0, 5.9], "spread": [0.0, 0.2, 0.2]}}}, "run_times": {"about": "Measured hours of all the calculations that this pair draws on, most of which other records share. A card is a GPU.", "programs": ["dft", "dft", "PET-MAD-S 1.6.0", "simple-dftd3 1.7"], "r²SCAN+rVV10": {"core_hours": 402.0, "card_hours": 0.03}, "rev-vdW-DF2": {"core_hours": 18.85}, "optB88-vdW": {"core_hours": 18.6}, "HSE06-D3(BJ)": {"core_hours": 19.0}, "ωB97M-V": {"core_hours": 41.71}, "searches, and other runs": {"core_hours": 79.94, "card_hours": 0.05}}}